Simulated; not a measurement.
{"formula": "Na2AuNpO6", "space_group": "C2/m", "property": "electric field gradients and quadrupole couplings", "method": {"name": "r²SCAN", "program": "dft", "known_error": "These runs use's own PAW data, which differ from the ground state's."}, "notes": ["The gradients are for atoms at rest. Vzz is the tensor's principal value of largest size. A coupling is the size of eQVzz/h, for the isotope's tabulated quadrupole moment Q (Stone, IAEA, INDC(NDS)-0833, 2021). A site's number counts its element's sites in the structure's order.", "Spin–orbit coupling is left out, which can move the gradients at and beside Au and Np. In our tests it moved some heavy elements' by next to nothing, and Bi's in Bi₂Se₃ by over half.", "The remaining notes are on the crystal's structure and ground state.", "Where empty 5f levels set the gap, that in r²SCAN can be far narrower than a hybrid functional's, and we haven't tested it against measurement."], "structure": {"cell": {"a": 11.115, "b": 5.623, "c": 5.058, "beta": 116.31}, "sites": [["Na", "4i", 0.2448, 0, 0.6817], ["Au", "2a", 0, 0, 0], ["Np", "2d", 0, 0.5, 0.5], ["O", "4i", 0.3342, 0, 0.1845], ["O", "8j", 0.0798, 0.2399, 0.3169]], "relaxed_in": "r²SCAN", "starting_structure": "a calculated one from the Alexandria database"}, "values": {"sites": {"Na": {"Vzz_1e21_V_per_m2": -1.33, "asymmetry": 0.58, "isotope": "23Na", "quadrupole_coupling_size_MHz": 3.35, "highest_NQR_line_MHz": 1.77}, "Au": {"Vzz_1e21_V_per_m2": 13.7, "asymmetry": 0.29, "Vzz_axis": "at 89° to its shortest bond (to O)", "isotope": "197Au", "quadrupole_coupling_size_MHz": 181, "highest_NQR_line_MHz": 92.0}, "Np": {"Vzz_1e21_V_per_m2": null}, "O1": {"Vzz_1e21_V_per_m2": 3.34, "asymmetry": 0.11, "isotope": "17O", "quadrupole_coupling_size_MHz": 2.07, "highest_NQR_line_MHz": 0.619}, "O2": {"Vzz_1e21_V_per_m2": 11.4, "asymmetry": 0.26, "isotope": "17O", "quadrupole_coupling_size_MHz": 7.04, "highest_NQR_line_MHz": 2.09}}}, "ground_state": {"method": "r²SCAN", "program": "dft", "energy_above_hull_meV_per_atom": 31, "magnetic_order": "none"}, "notes_on_the_results": {"notes": ["In 10²¹ V/m², Vzz comes out as +118 (asymmetry 0.09) at Np. That isn't given as a value, since the f shell may be partly filled, and this calculation can't be relied on for which of its orbitals are filled.", "By Löwdin's projections in the DFT code, Au's d orbitals hold 8.95 electrons, and dxy + dx²−y² − (dxz + dyz)/2 − dz² is −0.70, with z along the axis of Vzz. These counts move charge from anions to cations, so they compare only between sites with like neighbours, and to about 0.03 electron. A positive imbalance makes Vzz more positive, but uneven p orbitals, which aren't counted, often outweigh it.", "The gradient at Au is less sure than the known error says. Those of linear gold(I) were 11 to 38% too small, and those of square-planar gold(III) up to 1.9 mm/s off, most of all where the measured one is near zero."]}, "run_times": {"this_property": ["r²SCAN single point with electric field gradients (10 atoms, 256 k-points): 34 s on 4 vCPUs (Intel Xeon).", "r²SCAN single point (10 atoms, 256 k-points): 36 s on 4 vCPUs (Intel Xeon).", "Together these used 4.7 vCPU-minutes."]}}